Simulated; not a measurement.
{"formula": "Y2ScRh3", "space_group": "Cmmm", "property": "electric field gradients and quadrupole couplings", "method": {"name": "r²SCAN", "program": "dft", "known_error": "In our tests on 74 crystals, 83 quadrupole couplings of various elements lay typically 10% from the measured ones, and within 25% four times in five, though small ones can be far off."}, "notes": ["The gradients are for atoms at rest. Vzz is the tensor's principal value of largest size. A coupling is the size of eQVzz/h, for the isotope's tabulated quadrupole moment Q (Stone, IAEA, INDC(NDS)-0833, 2021). A site's number counts its element's sites in the structure's order."], "caution": "Some of these results are doubtful; see the notes after them.", "values": {"sites": {"Y": {"Vzz_1e21_V_per_m2": 1.12, "asymmetry": 0.59}, "Sc": {"Vzz_1e21_V_per_m2": 0.8, "asymmetry": 0.64, "Vzz_axis": "along a", "isotope": "45Sc", "quadrupole_coupling_size_MHz": 4.26, "highest_NQR_line_MHz": 0.874}, "Rh1": {"Vzz_1e21_V_per_m2": -3.37, "asymmetry": 0.79}, "Rh2": {"Vzz_1e21_V_per_m2": 1.36, "asymmetry": 0.71}}}, "structure": {"cell": {"a": 4.745, "b": 14.201, "c": 3.35}, "sites": [["Y", "4i", 0, 0.3354, 0], ["Sc", "2a", 0, 0, 0], ["Rh", "2c", 0.5, 0, 0.5], ["Rh", "4j", 0, 0.1589, 0.5]], "relaxed_in": "r²SCAN", "starting_structure": "a calculated one from the Alexandria database"}, "ground_state": {"method": "r²SCAN", "program": "dft", "energy_above_hull_meV_per_atom": 30, "magnetic_order": "none"}, "notes_on_the_results": {"notes": ["At Y, Rh1 and Rh2, a coarser mesh of k-points may change the gradient by up to a quarter, or by 0.04 × 10²¹ V/m² where it is small."]}, "run_times": {"this_property": ["r²SCAN single point with electric field gradients (6 atoms, 3,264 k-points): 13 s on 16 vCPUs (AMD EPYC).", "r²SCAN single point with electric field gradients (6 atoms, 1,650 k-points): 20 s on 4 vCPUs (AMD EPYC).", "Together these used 4.8 vCPU-minutes."]}}